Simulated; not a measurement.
{"formula": "AgBiZrS4", "space_group": "Imma", "property": "Seebeck coefficient against doping and temperature", "of": {"carriers": "holes"}, "method": {"name": "Boltzmann equation at a constant relaxation time, on HSE06's bands with spin–orbit coupling, as our own script fitted them to its levels and r²SCAN's", "program": "The DFT code and BoltzTraP2 26.3.1", "known_error": "In our tests on 16 doped crystals with gaps under 1 eV in r²SCAN, it missed 66 measured coefficients by 20 μV/K in the median, and nine in ten by under 70."}, "notes": ["BoltzTraP2 interpolated the bands from 299 k-points that symmetry leaves distinct, and misses further points near the edges by about 1 meV.", "Each mass is that of one parabolic band with as many holes and the same conductivity or Seebeck coefficient.", "The values without an axis are for grains of all orientations side by side.", "While one sign of carrier conducts, the coefficient depends on how the relaxation time changes with energy, and not on its length. The second set of values has scattering in proportion to the density of states, which in doped crystals missed measurements by more, nearly always falling short, and sometimes had the wrong sign.", "The highest power factor is sought among the dopings of 10¹⁷ to 10²¹ per cm³ that give the coefficient the carriers' own sign, and leave the Fermi level within 0.5 eV of the gap.", "Doping only moves the Fermi level in the static crystal's bands, which is crude at 10²¹ per cm³. Phonon drag and polarons are left out, and whether the crystal can be so doped or so heated isn't calculated.", "The remaining notes are on the crystal's structure and ground state.", "r²SCAN puts Cu's and Ag's filled d levels too high, so such a compound's gap is typically 0.6 to 1.1 eV too narrow, and can close."], "caution": "Some of these results are doubtful; see the notes after them.", "structure": {"cell": {"a": 7.638, "b": 7.91, "c": 11.264}, "sites": [["Ag", "4e", 0, 0.25, 0.6313], ["Bi", "4a", 0, 0, 0], ["Zr", "4c", 0.25, 0.25, 0.25], ["S", "8h", 0, 0.0256, 0.2476], ["S", "8i", 0.2458, 0.25, 0.477]], "relaxed_in": "r²SCAN", "starting_structure": "a calculated one from the Alexandria database"}, "values": {"net_doping_per_cm3": [1e+18, 1e+19, 1e+20, 1e+21], "seebeck_coefficient_microvolt_per_K": {"300 K": [504, 311, 143, 35], "600 K": [609, 411, 222, 66], "900 K": [659, 462, 268, 92]}, "seebeck_coefficient_with_scattering_by_density_of_states_microvolt_per_K": {"300 K": [403, 219, 86, 17], "600 K": [528, 332, 156, 31], "900 K": [589, 394, 205, 47]}, "seebeck_coefficient_by_axis_microvolt_per_K": {"a": {"300 K": [500, 307, 138, 32], "600 K": [602, 405, 216, 61], "900 K": [651, 455, 261, 85]}, "b": {"300 K": [508, 315, 147, 37], "600 K": [614, 417, 227, 70], "900 K": [664, 468, 273, 97]}, "c": {"300 K": [503, 311, 144, 35], "600 K": [609, 412, 223, 67], "900 K": [661, 463, 269, 93]}}, "conductivity_over_relaxation_time_1e18_per_ohm_m_s": {"300 K": [0.055, 0.55, 5.4, 42], "600 K": [0.051, 0.51, 5.0, 39], "900 K": [0.046, 0.46, 4.5, 35]}, "conductivity_over_relaxation_time_by_axis_1e18_per_ohm_m_s": {"a": {"300 K": [0.043, 0.43, 4.1, 29], "600 K": [0.038, 0.38, 3.7, 27], "900 K": [0.033, 0.33, 3.2, 24]}, "b": {"300 K": [0.037, 0.37, 3.8, 31], "600 K": [0.036, 0.36, 3.6, 29], "900 K": [0.033, 0.33, 3.2, 27]}, "c": {"300 K": [0.086, 0.85, 8.4, 66], "600 K": [0.08, 0.8, 7.8, 61], "900 K": [0.071, 0.71, 7.0, 55]}}, "undoped_seebeck_coefficient_microvolt_per_K": {"900 K": 75}, "undoped_seebeck_coefficient_with_scattering_by_density_of_states_microvolt_per_K": {"900 K": -197}, "undoped_seebeck_coefficient_by_axis_microvolt_per_K": {"a": {"900 K": -302}, "b": {"900 K": -181}, "c": {"900 K": 828}}, "undoped_conductivity_over_relaxation_time_1e18_per_ohm_m_s": {"900 K": 0.0021}, "undoped_conductivity_over_relaxation_time_by_axis_1e18_per_ohm_m_s": {"a": {"900 K": 0.0024}, "b": {"900 K": 0.0021}, "c": {"900 K": 0.0019}}, "undoped_carriers_of_each_sign_per_cm3": {"900 K": 2.4e+16}, "fermi_level_below_the_valence_band_top_eV": {"300 K": [-0.07, -0.01, 0.07, 0.27], "600 K": [-0.22, -0.1, 0.04, 0.26], "900 K": [-0.39, -0.21, -0.02, 0.24]}, "conductivity_mass_in_electron_masses": {"300 K": [0.51, 0.51, 0.52, 0.67], "600 K": [0.55, 0.55, 0.56, 0.72], "900 K": [0.61, 0.62, 0.63, 0.8]}, "seebeck_mass_in_electron_masses": {"300 K": [1.1, 1.1, 1.2, 1.2], "600 K": [1.2, 1.2, 1.2, 1.1], "900 K": [1.2, 1.2, 1.2, 1.1]}, "highest_power_factor_over_relaxation_time_1e10_W_per_m_K2_s": {"300 K": 11, "600 K": 29, "900 K": 41}, "doping_at_that_power_factor_per_cm3": {"300 K": 2e+20, "600 K": 3e+20, "900 K": 4e+20}, "seebeck_coefficient_at_that_power_factor_microvolt_per_K": {"300 K": 118, "600 K": 151, "900 K": 167}, "gap_of_these_bands_eV": 1.32}, "ground_state": {"method": "r²SCAN", "program": "dft", "energy_above_hull_meV_per_atom": 0, "magnetic_order": "none"}, "notes_on_the_results": {"notes": ["The bands are r²SCAN's, corrected by a fit to HSE06's own levels at 36 k-points. Near the edges the fit misses a point that is left out of it by about 2 meV, on average.", "The bands have a gap of 1.32 eV, against a gap of 0.88 eV in r²SCAN with spin–orbit coupling.", "Within 0.3 eV of their top, the valence bands have maxima at the zone-boundary point k = (0, 0, 1) (one valley) and at the zone-boundary point k = (0, 0, 1) (one valley, 0.06 eV lower). Here k is in the reciprocal axes of the conventional cell. Valleys with a barrier of under 15 meV between them count as one.", "The undoped values hang on the gap, and the coefficient above all on the assumption that electrons and holes have the same relaxation time. At 900 K the two sets disagree even in its sign, so the bands alone don't settle it. At 900 K they hold only for a perfect crystal, since a real one's defects can outnumber so few carriers. At 300 and 600 K the gap is too wide for the sums to give them."]}, "run_times": {"this_property": ["r²SCAN+SOC single point with band energies, 9 runs (14 atoms, 3×3×3 k-mesh): from 11 s (bands at 6 k-points) to 43 s (bands at 80 k-points) on 16 vCPUs (AMD EPYC), summing to 3.6 min.", "Gaussian-process model of a hybrid's correction to the bands, 3 runs: 1 to 2 s each on 4 vCPUs (AMD EPYC), summing to 4 s.", "HSE06+SOC single point with band energies, 3 runs (14 atoms, 16 k-points, light settings): from 54 s (bands at 12 k-points) to 67 s (bands at 9 k-points) on 32 vCPUs (AMD EPYC), summing to 3.0 min.", "BoltzTraP2, band interpolation and Boltzmann transport (14 atoms, 9 bands, 299 irreducible k-points): 10 s on 4 vCPUs (AMD EPYC).", "BoltzTraP2, band interpolation and search for valleys (14 atoms, 9 bands, 299 irreducible k-points): 7 s on 4 vCPUs (AMD EPYC).", "Together these used 2.6 vCPU-hours."]}}